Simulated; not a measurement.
{"step": "CH3O* → HCHO* + H*", "face": "γ-TiAl(110)", "about": "Part of a network of reactions for the thermal atomic layer deposition of TiAl on itself. The slab was cut from the crystal at rev-vdW-DF2's lattice (a = 2.808, c = 4.064 Å), and is 8.4 Å thick, with its lowest 57% of atoms held and Al outermost. Its indices are those of the usual four-atom cell, whose a is √2 times that one. In rev-vdW-DF2 it had the lowest surface energy, by only 1 to 3%, of 8 endings of 5 low-index faces that aren't polar, each in its smallest cell, at chemical potentials midway between those of the film's equilibria with its two neighbouring solids. In rev-vdW-DF2's tests of this slab with Cl, CO and an adatom, a finer k-mesh than the energies' moved an energy of adsorption by up to 0.02 eV (1.3%), a wider cell (where the site was the same) by 0.02 eV (1.4%), and more held layers by 0.09 eV (6.0%), where the percentages are of those energies' mean size. The film is taken to be this form of the crystal, though it may grow in another, or be amorphous. The clean slab has no moment in rev-vdW-DF2, but r²SCAN+rVV10 has a magnetic state that is 5 meV an atom lower, which isn't used.", "method": "Plane-wave PAW DFT in our DFT code. rev-vdW-DF2 made the structures and vibrations, from starts that learned potentials proposed, and r²SCAN+rVV10, optB88-vdW and RPBE are single points on those structures. optB88-vdW is close kin to rev-vdW-DF2, so their agreement shows little, and RPBE has no dispersion, so it binds large fragments too weakly. A star marks what is adsorbed. Each fragment is alone in its cell on a clean face, where a film that grows is crowded and rough. Energies are electronic, with no zero-point energy unless they say so. The slab is Al48Ti36, with its lowest 48 atoms held, in a cell of 1.37 nm² by 25 Å, with a dipole correction. Its k-mesh is 2×2 shifted for structures and 3×3 for energies, which are extrapolated from a Gaussian smearing of 0.2 eV. Each energy had a search for lower electronic states. rev-vdW-DF2's also tested for a magnet, and the other methods have spin only where it found one. Wavenumbers are with the slab held still, so by the reduced mass the stretch of a bond to one of its atoms is too low, by up to about half where that atom is much the lighter. Reactants and products are each at their lowest found, and apart, from runs that aren't among those timed here. Atoms count as bonded within 1.22 times the sum of their covalent radii plus 0.1 Å, and hollows of different stacking aren't told apart.", "search": "The learned potential PET-MAD began 18 scans and 40 guesses with the bonds half made, and refined the lowest, which it also tried at 24 other places. Another learned potential climbed from 32 copies of the lowest tops. DFT tried 4 of the lowest paths, and a lower one may exist. Moves between sites and conformers are taken to be faster than the step. One calculator jumped between all these structures, which is the likely cause of any warning on its trajectory's energy.", "known_errors": ["Against 15 barriers of small molecules on Ru, Rh, Ir and NiAl, derived from measurements (three are those of functionals that match molecular beams, one of them RPBE), the mean absolute error was 0.41 eV (46% of the mean size) in rev-vdW-DF2, 0.50 (55%) in r²SCAN+rVV10, 0.35 (39%) in optB88-vdW and 0.16 (18%) in RPBE. On average rev-vdW-DF2 put the 7 from the gas 0.56 eV (77%) too low, the 5 splittings on the surface 0.29 eV (31%) too low and the 3 recombinations 0.28 eV (22%) too high. In rev-vdW-DF2, 29 differences between them of over 0.2 eV (0.87 on average) were 58% off, and 86% had the right sign. So rev-vdW-DF2 missed our pass mark (0.2 eV and 25%, with differences under 50% off and 85% right in sign). RPBE met it. Trends between faces are barely tested. No measured case had a halogen, a precursor or a large ligand, or was on Mo or a silicide.", "A random 162 steps were searched again on PET-MAD alone, about three times as hard and from another seed. In rev-vdW-DF2 its top was over 0.1 eV lower (about 14% of a typical barrier) in 24, and that much higher in 11. Only 10 of the lower ones were converged saddles that lead to the products, and those were at most 0.5 eV lower.", "As a test of the program alone, VASP made r²SCAN+rVV10 single points on the same structures for 1099 steps of smaller fragments without spin. Its barriers differed from our DFT code's by a mean 0.004 eV (0.6% of their mean size), and by at most 0.03."], "outcome": "The top is a saddle that was converged on DFT's forces, with a negative curvature along its mode. DFT relaxations from its two sides gave the structures before and after it. Those could stop at 0.05 eV/Å, so either may be a shelf and no true minimum.", "top_above_the_reactants_eV": {"rev-vdW-DF2": 1.39, "r²SCAN+rVV10": 1.46, "optB88-vdW": 1.45, "RPBE": 1.69, "range": "0.30 eV, 20% of their mean size (0.07 eV without RPBE)"}, "reaction_energy_eV": {"rev-vdW-DF2": -0.17, "r²SCAN+rVV10": -0.14, "optB88-vdW": -0.19, "RPBE": 0.26, "range": "0.45 eV, 237% of their mean size (0.05 eV without RPBE)", "signs": "differ, but only by RPBE's"}, "rates": {"about": "By transition-state theory, at kT/h over the highest in free energy of the top and the two sides, with no tunnelling, diffusion or count of equivalent paths. Where two fragments meet, a constant is per site, and is to be multiplied by both coverages. The adsorbate's atoms vibrate harmonically on a rigid slab, with imaginary modes and those under 50 cm⁻¹ raised to that, which understates the entropy of what is loosely bound.", "°C": [200, 300, 400], "forward": {"rev-vdW-DF2_zero_point_change_to_the_top_eV": -0.15, "rev-vdW-DF2_prefactor_over_the_top_at_300_°C_per_s": "4.7e+11", "log10_rate_constant_per_s": {"rev-vdW-DF2": [-1.5, 0.8, 2.5], "r²SCAN+rVV10": [-2.2, 0.2, 1.9], "optB88-vdW": [-2.2, 0.3, 2.0], "RPBE": [-4.7, -1.8, 0.2], "range": [3.2, 2.6, 2.3], "range_without_RPBE": [0.7, 0.6, 0.6]}}, "backward": {"rev-vdW-DF2_zero_point_change_to_the_top_eV": -0.02, "rev-vdW-DF2_prefactor_over_the_top_at_300_°C_per_s": "1.3e+13", "log10_rate_constant_per_s": {"rev-vdW-DF2": [-3.2, -0.3, 1.7], "r²SCAN+rVV10": [-3.8, -0.8, 1.3], "optB88-vdW": [-4.2, -1.1, 1.0], "RPBE": [-2.0, 0.7, 2.6], "range": [2.2, 1.8, 1.6], "range_without_RPBE": [1.0, 0.8, 0.7]}}}, "in_rev-vdW-DF2": {"apart": {"CH3O*": "O to 2 Al", "HCHO*": "C to 1 Al; O to 1 Al and 2 Ti", "H*": "H to 1 Al and 2 Ti"}, "along_the_path": {"before": {"eV_against_the_top_on_the_structures_mesh": -1.4, "parting_C1–H4_Å": 1.1, "bonded": "O to 2 Al"}, "top": {"eV_against_the_top_on_the_structures_mesh": 0.0, "parting_C1–H4_Å": 1.47, "bonded": "C to 1 Ti; H to 1 Al and 1 Ti; O to 2 Al and 1 Ti"}, "after": {"eV_against_the_top_on_the_structures_mesh": -0.91, "parting_C1–H4_Å": 2.34, "bonded": "C to 1 Al and 1 Ti; H to 1 Al and 2 Ti; O to 2 Al and 1 Ti"}}, "at_the_top": {"bonds_to_the_slab_Å": {"C1–Ti(s)": [2.41], "H4–Ti(s)": [1.86], "H4–Al(s)": [2.01], "O5–Al(s)": [1.91, 1.91], "O5–Ti(s)": [2.4]}, "own_bonds_Å": {"C1–H2": 1.09, "C1–H3": 1.1, "C1–O5": 1.43}, "bader_charge_e": -1.55, "bader_charges_e": {"C1": 0.23, "H2": 0.04, "H3": 0.04, "H4": -0.4, "O5": -1.47}, "work_function_eV": {"clean": 4.29, "with_it": 3.98}, "d_band_centre_of_the_bonded_atoms_when_clean_eV": 1.13, "largest_move_of_a_slab_atom_Å": 0.38, "wavenumbers_cm-1": "1133i 198 211 289 350 408 597 884 983 1122 1143 1398 1556 2942 3045", "structure_Å": "C1 0.00 0.00 1.44; H2 0.35 -0.94 1.87; H3 -0.01 0.80 2.19; H4 0.64 0.95 0.52; O5 -1.29 -0.16 0.86; Ti(s) 0.30 -0.16 -0.94; Al(s) 2.56 1.28 -0.01; Al(s) -1.98 1.38 -0.03; Al(s) -1.89 -1.76 0.00"}}, "run_times": ["a search for a fragment's poses with the learned potential PET-MAD (89 atoms): 167 s on 16 vCPUs (AMD EPYC).", "a search for a step's saddles with the learned potential PET-MAD (89 atoms): 1,086 s on 16 vCPUs (Intel Xeon).", "rev-vdW-DF2 search for a saddle and its ends in our DFT code, with the learned potential PET-MAD choosing the steps, 2 runs (89 atoms): 753 to 1,435 s each on 16 vCPUs (AMD EPYC, Intel Xeon).", "rev-vdW-DF2 relaxation of a slab in our DFT code (84 atoms): 24 s on 16 vCPUs (AMD EPYC).", "rev-vdW-DF2 single point on a slab in our DFT code, with a search for lower electronic states, 3 runs (84 to 89 atoms): 22 to 271 s each on 16 vCPUs (AMD EPYC).", "r²SCAN+rVV10 single point on a slab in our DFT code, with a search for lower electronic states, 2 runs (84 to 89 atoms): 85 to 146 s each on 16 vCPUs (AMD EPYC).", "optB88-vdW single point on a slab in our DFT code, with a search for lower electronic states, 2 runs (84 to 89 atoms): 35 to 105 s each on 16 vCPUs (AMD EPYC, Intel Xeon).", "RPBE single point on a slab in our DFT code, with a search for lower electronic states, 2 runs (84 to 89 atoms): 26 to 115 s each on 16 vCPUs (AMD EPYC, Intel Xeon).", "searches for saddles and their ends with a learned potential, and not DFT (89 atoms): 25 s on one shared H100.", "rev-vdW-DF2 force constants of an adsorbate by finite differences in our DFT code (89 atoms): 612 s on 16 vCPUs (Intel Xeon)."]}